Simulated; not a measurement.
{"formula": "HfTi3O8", "space_group": "P-1", "property": "core-level binding energy in X-ray photoemission", "of": {"line": "Ti 2p3/2"}, "method": {"name": "HSE06 without the valence electrons' spin–orbit coupling, with a core electron taken out of one atom in a supercell of 96 atoms, and the valence electrons relaxed (ΔSCF)", "program": "dft", "known_error": "In our tests without moments, this calculation in HSE06 missed 25 measured lines of B to Ti by 0.45 eV on average, mostly on the low side."}, "notes": ["The hole leaves the supercell charged. The DFT code adds 0.34 eV for its periodic images, with the electrons' permittivity of 5.8 to 6.5 that it gives in r²SCAN.", "Counted from the valence band's top, an energy tells as much of that top as of the atom's charge, and a spectrum that is counted from the Fermi level would lie higher.", "The sites of Ti are numbered as the structure lists them, and a value without a site is the mean over its atoms.", "The energies are the calculation's own, with no measured line to set their scale. In the supercell, the DFT code's search for a lower state of the electrons was off. Satellites, vibrations and surfaces are left out.", "The remaining notes are on the crystal's structure and ground state.", "The gap in r²SCAN is typically 20 to 30% too narrow, by our tests."], "structure": {"cell": {"a": 4.891, "b": 5.16, "c": 9.853, "alpha": 91.16, "beta": 90.99, "gamma": 99.23}, "sites": [["Hf", "2i", 0.2148, 0.2923, 0.228], ["Ti", "2i", 0.2172, 0.2761, 0.7245], ["Ti", "2i", 0.2349, 0.7904, 0.5234], ["Ti", "2i", 0.2372, 0.7901, 0.0265], ["O", "2i", 0.0377, 0.0412, 0.3764], ["O", "2i", 0.0461, 0.0427, 0.8702], ["O", "2i", 0.0598, 0.5562, 0.3781], ["O", "2i", 0.0687, 0.5327, 0.881], ["O", "2i", 0.4231, 0.6312, 0.6524], ["O", "2i", 0.4411, 0.1368, 0.5934], ["O", "2i", 0.4409, 0.6567, 0.1605], ["O", "2i", 0.4441, 0.1448, 0.0863]], "relaxed_in": "r²SCAN", "starting_structure": "an ordered model of a disordered alloy, made by putting other elements into a structure from the Materials Project or the Crystallography Open Database and relaxing it with the learned potential PET-OMat"}, "values": {"binding_energy_from_the_valence_band_top_eV": 455.48, "binding_energy_from_the_valence_band_top_by_site_eV": {"Ti1": 455.64, "Ti2": 455.44, "Ti3": 455.38}, "counted_from": "the valence band's top"}, "ground_state": {"method": "r²SCAN", "program": "dft", "energy_above_hull_meV_per_atom": 50, "magnetic_order": "none"}, "notes_on_the_results": {"notes": ["The same calculation in plain r²SCAN gives a mean of 458.27 eV. Part of that difference is the core's own, and alike in all of the element's crystals."]}, "run_times": {"this_property": ["HSE06 single point (24 atoms, 32 k-points): 39 s on 16 vCPUs (AMD EPYC).", "r²SCAN DFPT permittivity and Born charges with their ground state (24 atoms, 80 k-points, further k-points of its own for the field's response): 34 s on 16 vCPUs (AMD EPYC).", "pydefect, image-charge correction: 1 s on 4 vCPUs (Intel Xeon).", "HSE06 ΔSCF core-level binding energy from a ground state and a spin-polarised core-hole run, 3 runs (96 atoms, 8 k-points): 99 min to 1.8 h each on 32 vCPUs (AMD EPYC), summing to 5.2 h.", "r²SCAN single point (24 atoms, 32 k-points): 18 s on 4 vCPUs (AMD EPYC).", "r²SCAN ΔSCF core-level binding energy from a ground state and a spin-polarised core-hole run, 3 runs (96 atoms, 8 k-points): 3.8 to 4.3 min each on 16 vCPUs (AMD EPYC), summing to 12 min.", "Together these used 171 vCPU-hours."]}}